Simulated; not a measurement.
{"formula": "Y2Ti3O9", "space_group": "Pnma", "property": "band gap under pressure", "method": {"name": "r²SCAN, from cells of slightly less and more volume with the shape and atoms relaxed, at 0 K", "program": "dft", "known_error": "In our tests of r²SCAN on nine mostly stiff crystals without moments, the gap's dE/d ln V was on average 1.0 eV from the measured one and its dE/dP 7 meV per GPa, though a soft crystal's error per GPa can be many times that."}, "notes": ["The remaining notes are on the crystal's structure and ground state.", "The gap in r²SCAN is typically 20 to 30% too narrow, by our tests."], "structure": {"cell": {"a": 16.378, "b": 7.613, "c": 5.265}, "sites": [["Y", "4c", 0.0167, 0.25, 0.4902], ["Y", "4c", 0.1864, 0.25, 0.0166], ["Ti", "4a", 0, 0, 0], ["Ti", "8d", 0.1662, 0.5074, 0.5046], ["O", "4c", 0.1546, 0.25, 0.6036], ["O", "4c", 0.33, 0.25, 0.9377], ["O", "4c", 0.492, 0.25, 0.587], ["O", "8d", 0.062, 0.5307, 0.6861], ["O", "8d", 0.0958, 0.0664, 0.2081], ["O", "8d", 0.242, 0.534, 0.7724]], "relaxed_in": "r²SCAN", "starting_structure": "a calculated one from the Materials Project"}, "values": {"gap_slope_with_pressure_meV_per_GPa": 12.6, "gap_slope_with_log_volume_eV": -2.32, "least_direct_gap_slope_with_log_volume_eV": -2.13, "hydrostatic_bulk_modulus_GPa": 184}, "ground_state": {"method": "r²SCAN", "program": "dft", "energy_above_hull_meV_per_atom": 52, "band_gap_eV": 2.75, "magnetic_order": "none"}, "notes_on_the_results": {"notes": ["With 2% less and more volume (steps of 0.02 in ln V), and the shape and atoms relaxed, the pressure changes by +3.81 and −3.54 GPa, which is a bulk modulus of 184 GPa. Each 1% of volume changes a by 0.34%, b by 0.32% and c by 0.34%.", "The r²SCAN gap changes by +49 meV when squeezed and by −44 meV when stretched, so dE/d ln V is −2.32 eV and dE/dP is 12.6 meV per GPa.", "The least direct gap changes by +45 meV when squeezed and by −40 meV when stretched, so its dE/d ln V is −2.13 eV and its dE/dP is 11.6 meV per GPa."]}, "run_times": {"this_property": ["r²SCAN relaxation in a fixed cell, 6 runs (56 atoms, 64 k-points): from 43 s (3 steps) to 2.0 min (7 steps) on 16 vCPUs, summing to 8.0 min.", "r²SCAN single point with band energies, 3 runs (56 atoms): from 21 s (18 k-points, bands at 30 k-points) to 40 s (18 k-points, bands at 43 k-points) on 16 vCPUs (AMD EPYC), summing to 93 s.", "Together these used 2.5 vCPU-hours."]}}